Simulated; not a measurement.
{"reaction": "Ru(CO)4(PF3) → Ru(CO)4 + PF3", "what": "Loss of PF3 from tetracarbonyl(trifluorophosphine)ruthenium as a neutral molecule, in the gas", "ligands": {"CO": "carbonyl", "PF3": "trifluorophosphine"}, "about": "Each species is calculated as one uncharged molecule in vacuum, in its lowest form found, whatever its form in a real solid, liquid or vapour. Molecules are chosen to fill series, and some have never been made.", "series": ["Loss of L from Ru(CO)4L as a neutral molecule, in the gas"], "method": {"program": "The DFT code, in Gaussian basis sets, with all electrons and scalar relativity (X2C).", "structures": "Shapes, conformers and spins were searched with the learned potential OrbMol-v2. The lowest few of each spin were then relaxed in PBE0-D3(BJ), which also gave the harmonic vibrations. That used x2c-TZVPPall on C and H, and the energies' basis on other atoms.", "energies": "Single points on those structures, each with a search for lower electronic states, in x2c-TZVPPall (quadruple zeta from K on) with added diffuse functions, and with no counterpoise correction. Open shells are unrestricted, and so is a singlet where that lowers it. Each species has the spin that is lowest in ωB97M-V, which is the main method. ωB97M(2) is a double hybrid. Its second-order term can fail badly for a partly filled d shell, above all in the first row.", "CCSD(T)": "On restricted Hartree–Fock orbitals, in x2c-TZVPPall, plus MP2's change on going to x2c-QZVPPall with added diffuse functions. Hf to Hg instead have cc-pwCVTZ-PP and cc-pwCVQZ-PP, with core potentials. The valence is correlated, with any shells just under it, and the rest is frozen. It isn't extrapolated to a complete basis.", "thermal_terms": "An ideal gas at 1 bar, of rigid rotors with PBE0-D3(BJ)'s unscaled harmonic vibrations. The entropy of modes under about 100 cm⁻¹ is damped by Grimme's formula. Only one conformer counts, so entropies and free energies of floppy molecules are rough. All the methods share these terms, and the spin–orbit shift.", "charges_and_bond_orders": "Intrinsic charges and spin populations come from the DFT code's own form of intrinsic atomic orbitals, and bond orders are Wiberg–Mayer indices in similar orbitals.", "spin_orbit_coupling": "Its shift is that of self-consistent two-component PBE0, in a triple-zeta basis with spin–orbit core potentials on heavy atoms. A light degenerate radical has its first-order lowering instead, and a free F, Cl or Br atom has its hydride's shift plus that lowering (an atom's from the DFT code's built-in PBE atom)."}, "check_against_measurements": "On 25 measured binding enthalpies of neutral ligands (mostly CO on transition metals, and amines and ethers on group 13), ωB97M-V is off by a mean of 13 kJ/mol (12%), and misses the marks that were set beforehand. Its changes between like molecules are 52% off, and 23 of the 27 clear ones have the right sign. The other methods' mean errors are PBE0-D3(BJ) 14% (a miss), r²SCAN-D4 17% (a miss), ωB97M(2) 27% (a miss), CCSD(T) 9.9% on 18. CCSD(T)'s leaves out 2 cases with a free Cu atom or opposed spins, withheld by a rule made after this check showed that such values can be far off.", "check_of_the_search": "Of 139 random reactions that were searched again, with 2.5 times the effort and other random starts, 0 of 263 species and 2 of 32 saddles came out over 4 kJ/mol lower. The largest fall in a barrier was 41 kJ/mol (13%). The reaction enthalpies moved by a mean of 0.1 kJ/mol (0.04%). That leaves out 1 whose repeat hadn't ended.", "products_less_reactants": {"enthalpy_at_298_K_kJ_per_mol": {"ωB97M-V": 142.4, "PBE0-D3(BJ)": 145.6, "r²SCAN-D4": 144.0, "ωB97M(2)": 152.3, "CCSD(T)": 140.3}, "agreement": "The 5 values agree on its sign. They span 12 kJ/mol, or 8% of ωB97M-V's.", "its_parts_kJ_per_mol": {"ωB97M-V electronic energy": 149.6, "spin–orbit shift": 0.0, "PBE0-D3(BJ) zero-point energy": -7.0, "heating to 298 K": -0.2}, "PBE0-D3(BJ)_entropy_at_298_K_J_per_mol_K": 174, "ωB97M-V_Gibbs_energy_at_1_bar_kJ_per_mol": {"298 K": 91, "500 K": 54, "700 K": 18}, "D3(BJ)_dispersion's_part_of_PBE0's_value_kJ_per_mol": 17.6}, "the_broken_bond_in_PBE0-D3(BJ)": {"ligand": "PF3", "distances_Å": {"Ru–P": 2.235}, "bond_order": 0.62, "relaxed_force_constant_N_per_m": 196, "ligand's_intrinsic_charge_e": 0.05, "ligand's_Bader_charge_e": 0.01, "electronic_energy_to_part_the_unrelaxed_fragments_kJ_per_mol": 179, "their_relaxation_afterwards_kJ_per_mol": {"the rest": -27, "the ligand": -1}}, "ceilings_on_the_rate": {"method": "A rough ceiling, as no path was searched: the equilibrium constant, times the rate at which the two products would rejoin if every collision of hard spheres 5 Å across did so, and at most kT/h. A barrier to rejoining, a change of spin or the need to line up makes the real rate lower, perhaps by powers of ten. It's the forward rate alone, in the high-pressure limit, so a small molecule at a reactor's pressure can be far slower, and a surface far faster. The rates aren't checked against measurements, and an error of 10 kJ/mol changes one 8-fold at 300 °C. The methods share their entropies, whose error can be tenfold too, and isn't in the spread.", "200 °C": {"log10_of_the_rate_per_s": {"ωB97M-V": 3.2, "PBE0-D3(BJ)": 2.9, "r²SCAN-D4": 3.0, "ωB97M(2)": 2.1, "CCSD(T)": 3.4}, "spread_across_methods_in_powers_of_ten": 1.3, "in_ωB97M-V": {"set_by": "the products' parting", "ΔH_kJ_per_mol": 140, "log10_of_the_prefactor_of_exp(−ΔH/RT)_per_s": 18.7}}, "300 °C": {"log10_of_the_rate_per_s": {"ωB97M-V": 6.0, "PBE0-D3(BJ)": 5.7, "r²SCAN-D4": 5.8, "ωB97M(2)": 5.1, "CCSD(T)": 6.1}, "spread_across_methods_in_powers_of_ten": 1.1, "in_ωB97M-V": {"set_by": "the products' parting", "ΔH_kJ_per_mol": 139, "log10_of_the_prefactor_of_exp(−ΔH/RT)_per_s": 18.6}}, "400 °C": {"log10_of_the_rate_per_s": {"ωB97M-V": 7.9, "PBE0-D3(BJ)": 7.6, "r²SCAN-D4": 7.7, "ωB97M(2)": 7.1, "CCSD(T)": 8.0}, "spread_across_methods_in_powers_of_ten": 0.9, "in_ωB97M-V": {"set_by": "the products' parting", "ΔH_kJ_per_mol": 137, "log10_of_the_prefactor_of_exp(−ΔH/RT)_per_s": 18.5}}}, "species": [{"species": "Ru(CO)4(PF3)", "name": "tetracarbonyl(trifluorophosphine)ruthenium", "formula": "C4F3O4PRu", "spin": "singlet", "spins_tried": ["singlet", "triplet"], "starts_relaxed": {"by the learned potential": 22, "by DFT, until clearly higher": 4}, "in_PBE0-D3(BJ)": {"bonds_to_the_centre": [{"ligand": "CO", "count": 4, "distances_Å": {"Ru–C": 1.939}, "bond_order": 0.81, "relaxed_force_constant_N_per_m": 261, "ligand's_intrinsic_charge_e": -0.06}, {"ligand": "PF3", "count": 1, "distances_Å": {"Ru–P": 2.235}, "bond_order": 0.62, "relaxed_force_constant_N_per_m": 196, "ligand's_intrinsic_charge_e": 0.05}], "angles_degrees": {"C–Ru–C": [89, 127, 177], "C–Ru–P": [92, 115, 117]}, "centre's_charge_e": {"intrinsic": 0.34, "Bader": 0.55}, "dipole_moment_D": 0.19, "highest_filled_level_eV": -6.98, "orbital_gap_eV": 5.42, "zero_point_energy_kJ_per_mol": 115.7, "entropy_at_298_K_J_per_mol_K": 509, "strongest_harmonic_infrared_bands_[cm⁻¹,km/mol]": [[877, 703], [892, 145], [2106, 1357], [2125, 256], [2137, 1427]], "atoms_Å": "Ru 0.000 0.000 0.000; C 1.742 -0.130 -0.841; O 2.761 -0.210 -1.329; C -0.285 -1.883 -0.355; O -0.450 -2.991 -0.556; C -1.705 0.060 0.923; O -2.700 0.092 1.464; C 0.841 0.794 1.559; O 1.333 1.253 2.476; F -0.408 2.928 -1.521; P -0.729 1.398 -1.584; F -2.266 1.529 -1.827; F -0.275 1.175 -3.062"}}, {"species": "Ru(CO)4", "name": "tetracarbonylruthenium", "formula": "C4O4Ru", "spin": "singlet", "spins_tried": ["singlet", "triplet"], "starts_relaxed": {"by the learned potential": 22, "by DFT, until clearly higher": 2}, "in_PBE0-D3(BJ)": {"bonds_to_the_centre": [{"ligand": "CO", "count": 2, "distances_Å": {"Ru–C": 1.939}, "bond_order": 0.83, "relaxed_force_constant_N_per_m": 220, "ligand's_intrinsic_charge_e": -0.02}, {"ligand": "CO", "count": 2, "distances_Å": {"Ru–C": 1.909}, "bond_order": 0.94, "relaxed_force_constant_N_per_m": 242, "ligand's_intrinsic_charge_e": -0.09}], "angles_degrees": {"C–Ru–C": [92, 141, 168]}, "centre's_charge_e": {"intrinsic": 0.21, "Bader": 0.61}, "dipole_moment_D": 0.98, "highest_filled_level_eV": -6.85, "orbital_gap_eV": 3.72, "zero_point_energy_kJ_per_mol": 86.2, "entropy_at_298_K_J_per_mol_K": 409, "strongest_harmonic_infrared_bands_[cm⁻¹,km/mol]": [[395, 57], [592, 73], [613, 57], [2081, 1860], [2114, 2172]], "atoms_Å": "Ru 0.000 0.000 0.000; C -1.089 0.712 1.438; O -1.777 1.059 2.270; C 1.419 -0.431 1.202; O 2.346 -0.505 1.862; C -0.561 1.379 -1.195; O -0.722 2.298 -1.850; C 0.827 -1.002 -1.440; O 1.247 -1.646 -2.273"}}, {"species": "PF3", "name": "phosphorus trifluoride", "formula": "F3P", "smiles": "FP(F)F", "spin": "singlet"}], "run_times": ["search over shapes, conformers and spins, with the learned potential OrbMol-v2, 3 runs (4 to 13 atoms): 13 to 81 s each on 4 vCPUs (AMD EPYC).", "PBE0-D3(BJ) relaxations and vibrations, in the DFT code (13 atoms): 598 s on 8 vCPUs (AMD EPYC).", "single points in four functionals, with PBE0's charges and bond orders, in the DFT code (13 atoms): 151 s on 8 vCPUs (AMD EPYC).", "PBE0-D3(BJ) relaxations and vibrations, in the DFT code, 2 runs (4 to 9 atoms): 23 to 430 s each on 4 vCPUs (AMD EPYC).", "single points in four functionals, with PBE0's charges and bond orders, in the DFT code, 3 runs (4 to 9 atoms): 13 to 379 s each on 4 vCPUs (AMD EPYC, Intel Xeon).", "PBE0-D3(BJ) relaxation along soft imaginary modes, and vibrations, in the DFT code (9 atoms): 1,158 s on 4 vCPUs (Intel Xeon).", "PBE0 single points without and with spin–orbit coupling, in the DFT code (13 atoms): 17 s on 8 vCPUs (AMD EPYC).", "CCSD(T) in a triple-zeta basis, and MP2 in a quadruple-zeta one, in the DFT code (13 atoms): 25 s on one H100.", "PBE0 single points without and with spin–orbit coupling, in the DFT code, 2 runs (4 to 9 atoms): 4 to 28 s each on 4 vCPUs (AMD EPYC, Intel Xeon).", "CCSD(T) in a triple-zeta basis, and MP2 in a quadruple-zeta one, in the DFT code (9 atoms): 117 s on 16 vCPUs (AMD EPYC).", "CCSD(T) in a triple-zeta basis, and MP2 in a quadruple-zeta one, in the DFT code (4 atoms): 8 s on 4 vCPUs (AMD EPYC).", "PBE0-D3(BJ) single points of the two unrelaxed fragments, in the DFT code (9 atoms): 19 s on 4 vCPUs (AMD EPYC)."]}